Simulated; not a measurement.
{"series": "Core levels after adsorption of the radicals CH3, NH2, OH and F on bare cubic TaN(100), distorted", "what_changes": "the element", "about": "These values are gathered from the members' own records, and the series may have further members that aren't given here. A pair of members is compared in the methods that have both. The methods disagree on it if two put it in opposite orders, each by more than any stated margin, and it's otherwise too close to tell if one is within that margin. Signs are counted likewise. A percentage is null where the mean size is within the margin. Agreement between methods doesn't show that they're right.", "quantities": [{"quantity": "shift from the substrate's own line, of a surface atom that the species has changed, in eV", "methods_and_checks": ["Plane-wave PAW DFT in VASP 6.6.1, as the difference of total energies with and without a core hole, corrected on a surface for the hole's periodic images. Each functional takes the same structure, which r²SCAN+rVV10 in our DFT code relaxed, mostly from a learned potential's proposal. Each element's binding energies are tied to one measured line, so the functionals' agreement on their size shows little, and it's their changes between members that test them. The runs have a frozen core, and on our test molecules r²SCAN's 2p shifts of Al, Si, P and S were on average 6 to 7% larger than all-electron PySCF's, by up to 0.6 eV, and some metals' were off by as large a share or more. A small shift whose initial- and final-state parts nearly cancel can be off by a larger one. A member with unlike atoms of an element gives the sort that its note names. Unless the quantity names an element, that atom can be of another element from one member to the next, as the one that binds comes first. Outside metals each face has its own zero, its vacuum level, so a change of binding energy between faces includes that of their potentials, and spectra wouldn't show it as it stands. Members can differ in their site and coverage, and their own records have the known errors."], "members": [{"member": "NH2", "note": "4f7/2 of surface Ta bonded to 5 N, and to N of the species; its own record has a doubt; its sort is unchecked against measurements. Here the slab is probably too thin or too distorted, so Ta's lines may be off by 0.8 eV, which can be most of a shift, and others are less sure.", "r²SCAN": -0.24, "RPBE": -0.28, "PBEsol": -0.29}, {"member": "OH", "note": "4f7/2 of surface Ta bonded to 5 N, and to O of the species; its own record has a doubt; its sort is unchecked against measurements. Here the slab is probably too thin or too distorted, so Ta's lines may be off by 0.8 eV, which can be most of a shift, and others are less sure.", "r²SCAN": 0.29, "RPBE": 0.19, "PBEsol": 0.16}, {"member": "F", "note": "4f7/2 of surface Ta bonded to 5 N, and to F of the species; its own record has a doubt; its sort is unchecked against measurements. Here the slab is probably too thin or too distorted, so Ta's lines may be off by 0.8 eV, which can be most of a shift, and others are less sure.", "r²SCAN": 0.31, "RPBE": 0.23, "PBEsol": 0.21}], "agreement": {"margin": 0.1, "all methods": {"on_each_member's_sign": {"agree": 3, "disagree": 0}, "on_each_pair's_order": {"agree": 2, "disagree": 0, "too_close_to_tell": 1}}, "RPBE against r²SCAN": {"on_each_member's_sign": {"agree": 3, "disagree": 0}, "on_each_pair's_order": {"agree": 2, "disagree": 0, "too_close_to_tell": 1}, "mean_difference": -0.0733, "mean_absolute_difference_as_percent_of_the_mean_size": 26.2, "mean_absolute_difference_in_changes_between_members_as_percent_of_their_mean_size": 10.9}, "PBEsol against r²SCAN": {"on_each_member's_sign": {"agree": 3, "disagree": 0}, "on_each_pair's_order": {"agree": 2, "disagree": 0, "too_close_to_tell": 1}, "mean_difference": -0.0933, "mean_absolute_difference_as_percent_of_the_mean_size": 33.3, "mean_absolute_difference_in_changes_between_members_as_percent_of_their_mean_size": 14.5}}}]}